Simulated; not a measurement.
{"formula": "IrSi3As2", "space_group": "P1", "property": "orbital make-up of the electronic states", "method": {"name": "r²SCAN, with Löwdin's projections of the states", "program": "our DFT code", "known_error": "In our tests on 61 crystals, our DFT code and VASP agreed within 0.05 eV on a centre and 1 point on a share nine times in ten, but another choice of orbitals often changes a share by 10 to 60% of itself, and typically moves a centre by 0.1 eV, or by 0.3 for an early metal's d and 0.7 for a metal's p."}, "notes": ["Our DFT code projects the states on free atoms' orbitals, made orthogonal by Löwdin's method, and our own script averages over energy, so counts and shares are approximate.", "A shell's centre is the mean energy of the middle 80% of its filled states, over all its element's atoms, and its marks are the means around their 10% and 90% points. Its count includes its share of the bonds, so a formally empty shell has one too.", "Energies are from the valence-band top, and states are counted down to −12 eV, or −17 for Si 3p, As 4s and As 4p. A shell may have gaps between its marks, so its centre is a mean and needn't be a level. Weight in a distant band can pull a mark far out, and the centre too.", "The shares of the highest filled and the lowest empty state are means over any states that are degenerate with them. Those within 0.3 eV can differ, since a flatter band nearby can outweigh that state.", "The rest of the states lies in shells that aren't named, such as most elements' outer s, or in no orbital, as between the atoms. Most metals' empty p shells aren't projected on, so their neighbours' counts and shares take in part of that weight.", "These states are calculated without spin–orbit coupling, which would split Ir 5d."], "structure": {"cell": {"a": 5.238, "b": 5.674, "c": 7.8, "alpha": 95.21, "beta": 93.18, "gamma": 109.23}, "sites": [["Ir", "1a", 0, 0, 0], ["Ir", "1a", 0.1196, 0.2443, 0.3828], ["Si", "1a", 0.1813, 0.7379, 0.8231], ["Si", "1a", 0.3413, 0.0176, 0.2135], ["Si", "1a", 0.4602, 0.2862, 0.6214], ["Si", "1a", 0.7108, 0.6155, 0.0764], ["Si", "1a", 0.7798, 0.2522, 0.1608], ["Si", "1a", 0.8189, 0.8866, 0.481], ["As", "1a", 0.3138, 0.3953, 0.891], ["As", "1a", 0.428, 0.6596, 0.2976], ["As", "1a", 0.6249, 0.975, 0.7415], ["As", "1a", 0.9145, 0.5299, 0.5617]], "relaxed_in": "r²SCAN", "starting_structure": "a calculated one from the Alexandria database"}, "values": {"filled_shells": {"Ir 5d": {"electrons_per_atom": 8.1, "centre_eV": -3.11, "lower_mark_eV": -5.6, "upper_mark_eV": -1.1}, "Si 3p": {"electrons_per_atom": 2.6, "centre_eV": -3.74, "lower_mark_eV": null, "upper_mark_eV": -0.8}, "As 4s": {"electrons_per_atom": 1.5, "centre_eV": -11.1, "lower_mark_eV": -13.2, "upper_mark_eV": -5.2}, "As 4p": {"electrons_per_atom": 3.5, "centre_eV": -3.55, "lower_mark_eV": -7.8, "upper_mark_eV": -0.8}}, "shares_within_0.3_eV_of_the_valence_band_top_percent": {"Si 3p": 45, "As 4p": 33, "Ir 5d": 10, "As 4s": 2, "the rest": 9}, "shares_within_0.3_eV_of_the_conduction_band_bottom_percent": {"Si 3p": 30, "Ir 5d": 26, "As 4p": 17, "As 4s": 7, "the rest": 20}, "shares_of_the_highest_filled_state_percent": {"Si 3p": 49, "As 4p": 34, "Ir 5d": 7, "As 4s": 2, "the rest": 9}, "shares_of_the_lowest_empty_state_percent": {"Ir 5d": 29, "Si 3p": 26, "As 4p": 17, "As 4s": 3, "the rest": 25}}, "ground_state": {"method": "r²SCAN", "program": "our DFT code", "energy_above_hull_meV_per_atom": 75, "magnetic_order": "none"}, "notes_on_the_results": {"notes": ["Part of Si 3p lies far down, among the s bands, which pull its lower mark down to −9.9 eV, so that isn't given as a value.", "The remaining notes are on the crystal's structure and ground state.", "At its size, the gap in r²SCAN is typically 20 to 40% too narrow, by our tests, and can be under half the real one."]}, "run_times": {"this_property": ["Our DFT code, r²SCAN single point with density of states (12 atoms, 144 k-points, 847-point k-mesh for the density of states): 68 s on 16 vCPUs (AMD EPYC)."]}}